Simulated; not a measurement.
{"step": "Rh(C2H4)2(acac)* + O* → Rh(CH3C(O)CHC(CH2)O)(C2H4)2* + OH*", "abbreviations": {"acac": "acetylacetonate, C5H7O2"}, "face": "Rh(100)", "about": "Part of a network of reactions for the thermal atomic layer deposition of Rh on itself. The slab was cut from the crystal at rev-vdW-DF2's lattice (a = 3.811 Å), and is 7.6 Å thick, with its lowest 60% of atoms held. In rev-vdW-DF2 its surface energy is 14% above that of the lowest face that was tried, (111). In rev-vdW-DF2's tests of this slab with Cl, CO and an adatom, a finer k-mesh than the energies' moved an energy of adsorption by up to 0.01 eV (0.6%), a wider cell (where the site was the same) by 0.007 eV (0.4%), and more held layers by 0.02 eV (1.1%), where the percentages are of those energies' mean size.", "method": "Plane-wave PAW DFT in our DFT code. rev-vdW-DF2 made the structures and vibrations, from starts that learned potentials proposed, and r²SCAN+rVV10, optB88-vdW and RPBE are single points on those structures. optB88-vdW is close kin to rev-vdW-DF2, so their agreement shows little, and RPBE has no dispersion, so it binds large fragments too weakly. A star marks what is adsorbed. Each fragment is alone in its cell on a clean face, where a film that grows is crowded and rough. Energies are electronic, with no zero-point energy unless they say so. The slab is Rh125, with its lowest 75 atoms held, in a cell of 1.82 nm² by 25 Å, with a dipole correction. Its k-mesh is 2×2 shifted for structures and 3×3 shifted for energies, which are extrapolated from a Gaussian smearing of 0.2 eV. Each energy had a search for lower electronic states. rev-vdW-DF2's also tested for a magnet, and the other methods have spin only where it found one. Wavenumbers are with the slab held still, so by the reduced mass the stretch of a bond to one of its atoms is too low, by up to about half where that atom is much the lighter. Reactants and products are each at their lowest found, and apart, from runs that aren't among those timed here. For a metal complex that any cycle doses, a whole silane, H2, O2, O3 and N2O, that is only among the forms in which it lands from the gas. Atoms count as bonded within 1.22 times the sum of their covalent radii plus 0.1 Å, and hollows of different stacking aren't told apart.", "search": "The learned potential PET-MAD began 18 scans and 40 guesses with the bonds half made, and refined the lowest, which it also tried at 24 other places. Another learned potential climbed from 32 copies of the lowest tops. DFT tried 3 of the lowest paths, and a lower one may exist. Moves between sites and conformers are taken to be faster than the step. One calculator jumped between all these structures, which is the likely cause of any warning on its trajectory's energy.", "known_errors": ["Against 15 barriers of small molecules on Ru, Rh, Ir and NiAl, derived from measurements (three are those of functionals that match molecular beams, one of them RPBE), the mean absolute error was 0.41 eV (46% of the mean size) in rev-vdW-DF2, 0.50 (55%) in r²SCAN+rVV10, 0.35 (39%) in optB88-vdW and 0.16 (18%) in RPBE. On average rev-vdW-DF2 put the 7 from the gas 0.56 eV (77%) too low, the 5 splittings on the surface 0.29 eV (31%) too low and the 3 recombinations 0.28 eV (22%) too high. In rev-vdW-DF2, 29 differences between them of over 0.2 eV (0.87 on average) were 58% off, and 86% had the right sign. So rev-vdW-DF2 missed our pass mark (0.2 eV and 25%, with differences under 50% off and 85% right in sign). RPBE met it. Trends between faces are barely tested. No measured case had a halogen, a precursor or a large ligand, or was on Mo or a silicide.", "In all 26 whole reactions that were checked against tabulated enthalpies (of metal halides, carbonyls and RuO₄), all four methods put the way from the gaseous precursor to the film too far uphill, by a mean 1.6 to 1.9 eV a molecule (47% to 57% of the mean size). Their spread doesn't show this error, and how it's shared among the steps is unknown.", "A random 162 steps were searched again on PET-MAD alone, about three times as hard and from another seed. In rev-vdW-DF2 its top was over 0.1 eV lower (about 14% of a typical barrier) in 24, and that much higher in 11. Only 10 of the lower ones were converged saddles that lead to the products, and those were at most 0.5 eV lower.", "As a test of the program alone, VASP made r²SCAN+rVV10 single points on the same structures for 1099 steps of smaller fragments without spin. Its barriers differed from our DFT code's by a mean 0.004 eV (0.6% of their mean size), and by at most 0.03."], "outcome": "The top is a saddle that was converged on DFT's forces, with a negative curvature along its mode. DFT relaxations from its two sides gave the structures before and after it. Those could stop at 0.05 eV/Å, so either may be a shelf and no true minimum.", "top_above_the_reactants_eV": {"rev-vdW-DF2": 0.94, "r²SCAN+rVV10": 0.98, "optB88-vdW": 1.0, "RPBE": 1.05, "range": "0.11 eV, 11% of their mean size (0.06 eV without RPBE)"}, "reaction_energy_eV": {"rev-vdW-DF2": -0.53, "r²SCAN+rVV10": -0.57, "optB88-vdW": -0.53, "RPBE": -0.52, "range": "0.05 eV, 9% of their mean size (0.04 eV without RPBE)", "signs": "agree"}, "rates": {"about": "By transition-state theory, at kT/h over the highest in free energy of the top and the two sides, with no tunnelling, diffusion or count of equivalent paths. Where two fragments meet, a constant is per site, and is to be multiplied by both coverages. The adsorbate's atoms vibrate harmonically on a rigid slab, with imaginary modes and those under 50 cm⁻¹ raised to that, which understates the entropy of what is loosely bound.", "°C": [200, 300, 400], "forward": {"rev-vdW-DF2_zero_point_change_to_the_top_eV": -0.13, "rev-vdW-DF2_prefactor_over_the_top_at_300_°C_per_s": "1.6e+12", "log10_rate_constant_per_s": {"rev-vdW-DF2": [3.6, 5.1, 6.2], "r²SCAN+rVV10": [3.2, 4.8, 5.9], "optB88-vdW": [2.9, 4.6, 5.7], "RPBE": [2.4, 4.2, 5.4], "range": [1.2, 0.9, 0.8], "range_without_RPBE": [0.7, 0.5, 0.5]}}, "backward": {"rev-vdW-DF2_zero_point_change_to_the_top_eV": -0.09, "rev-vdW-DF2_prefactor_over_the_top_at_300_°C_per_s": "3.0e+11", "log10_rate_constant_per_s": {"rev-vdW-DF2": [-3.1, -0.6, 1.1], "r²SCAN+rVV10": [-4.0, -1.4, 0.5], "optB88-vdW": [-3.8, -1.2, 0.7], "RPBE": [-4.2, -1.5, 0.4], "range": [1.1, 0.9, 0.7], "range_without_RPBE": [0.9, 0.8, 0.6]}}}, "in_rev-vdW-DF2": {"apart": {"Rh(C2H4)2(acac)*": "Rh to 4 Rh; C to 1 Rh (×3); H to 1 Rh; O to 1 Rh (×2); C to 2 Rh", "O*": "O to 4 Rh", "Rh(CH3C(O)CHC(CH2)O)(C2H4)2*": "Rh to 4 Rh; C to 2 Rh; H to 1 Rh; C to 1 Rh (×3); O to 2 Rh", "OH*": "O to 2 Rh"}, "along_the_path": {"before": {"eV_against_the_top_on_the_structures_mesh": -0.87, "parting_C23–H25_Å": 1.1, "forming_H25–O28_Å": 2.35, "bonded": "Rh to 4 Rh; C to 1 Rh (×3); H to 1 Rh; O to 1 Rh (×2); C to 2 Rh; O to 2 Rh"}, "top": {"eV_against_the_top_on_the_structures_mesh": 0.0, "parting_C23–H25_Å": 1.36, "forming_H25–O28_Å": 1.33, "bonded": "Rh to 4 Rh; C to 1 Rh (×5); H to 1 Rh; O to 1 Rh (×2); O to 2 Rh"}, "after": {"eV_against_the_top_on_the_structures_mesh": -0.89, "parting_C23–H25_Å": 2.54, "forming_H25–O28_Å": 0.98, "bonded": "Rh to 4 Rh; C to 1 Rh (×5); H to 1 Rh; O to 1 Rh (×2); O to 2 Rh"}}, "at_the_top": {"bonds_to_the_slab_Å": {"Rh1–Rh(s)": [2.87, 2.93, 3.04, 3.07], "C8–Rh(s)": [2.21], "H10–Rh(s)": [1.83], "C18–Rh(s)": [2.2], "O19–Rh(s)": [2.05], "C20–Rh(s)": [2.27], "C22–Rh(s)": [2.12], "C23–Rh(s)": [2.44], "O27–Rh(s)": [2.08], "O28–Rh(s)": [1.96, 1.97]}, "own_bonds_Å": {"Rh1–C2": 2.13, "Rh1–C5": 2.12, "C2–C5": 1.42, "Rh1–C8": 2.19, "C8–H10": 1.19, "Rh1–C11": 2.09, "C8–C11": 1.42, "C14–C18": 1.51, "Rh1–O19": 2.13, "C18–O19": 1.37, "C18–C20": 1.44, "C20–C22": 1.46, "C22–C23": 1.48, "C23–H25": 1.36, "Rh1–O27": 2.22, "C22–O27": 1.35}, "bader_charge_e": -1.06, "bader_charges_e": {"Rh1": 0.62, "C2": -0.07, "C5": -0.1, "C8": -0.21, "C11": -0.06, "C14": 0.03, "C18": 0.49, "O19": -1.0, "C20": -0.09, "C22": 0.53, "C23": -0.21, "O27": -1.02, "O28": -0.84}, "work_function_eV": {"clean": 5.37, "with_it": 4.48}, "d_band_centre_of_the_bonded_atoms_when_clean_eV": -1.69, "largest_move_of_a_slab_atom_Å": 0.19, "wavenumbers_cm-1": "1519i 53 62 75 80 98 127 152 154 180 187 214 220 229 232 249 275 296 336 344 346 372 380 397 405 411 462 482 498 520 549 565 595 638 693 722 792 794 804 839 857 876 884 903 941 949 965 988 991 993 1086 1087 1174 1179 1179 1181 1206 1236 1240 1263 1322 1334 1343 1389 1400 1406 1412 1425 1442 1469 1970 2884 2927 2936 2980 3010 3025 3032 3035 3041 3053 3068 3096 3116", "structure_Å": "Rh1 0.00 0.00 2.32; C2 0.29 -1.12 4.10; H3 0.61 -0.52 4.95; H4 -0.60 -1.73 4.28; C5 1.23 -1.53 3.11; H6 2.28 -1.25 3.21; H7 1.06 -2.47 2.57; C8 1.72 1.36 2.31; H9 2.66 0.86 2.55; H10 1.87 2.35 1.67; C11 0.81 1.61 3.37; H12 1.11 1.37 4.40; H13 0.08 2.43 3.28; C14 -3.39 -2.59 2.94; H15 -4.49 -2.59 2.97; H16 -3.05 -3.54 2.50; H17 -3.01 -2.54 3.98; C18 -2.86 -1.42 2.15; O19 -1.50 -1.48 2.00; C20 -3.58 -0.18 2.14; H21 -4.58 -0.22 2.58; C22 -3.02 1.17 2.06; C23 -3.91 2.31 2.40; H24 -4.57 2.07 3.25; H25 -5.05 2.58 1.72; H26 -3.35 3.23 2.57; O27 -1.69 1.42 2.07; O28 -6.33 2.82 1.45; Rh(s) -1.11 -1.28 0.00; Rh(s) -1.12 1.52 0.08; Rh(s) 1.58 -1.25 0.04; Rh(s) 1.58 1.44 0.11; Rh(s) -3.82 -1.28 0.18; Rh(s) -3.82 1.46 0.12; Rh(s) -6.52 4.22 0.10; Rh(s) -6.56 1.42 0.08"}}, "notes": ["Whatever has over nine atoms other than H is in a wider cell than the rest. Each energy is taken against its own cell's clean slab."], "run_times": ["a search for a fragment's poses with the learned potential PET-MAD (152 atoms): 3,160 s on 16 vCPUs (AMD EPYC).", "a search for a step's saddles with the learned potential PET-MAD (153 atoms): 2,236 s on 16 vCPUs (AMD EPYC).", "rev-vdW-DF2 search for a saddle and its ends in our DFT code, with the learned potential PET-MAD choosing the steps (153 atoms): 2,717 s on 16 vCPUs (AMD EPYC).", "rev-vdW-DF2 relaxation of a slab in our DFT code (125 atoms): 209 s on 16 vCPUs (Intel Xeon).", "a run of our DFT code that needed more memory, 2 runs (125 to 153 atoms): 463 to 912 s each on 16 vCPUs (AMD EPYC, Intel Xeon).", "rev-vdW-DF2 single point on a slab in our DFT code, with a search for lower electronic states, 2 runs (125 to 153 atoms): 500 to 1,073 s each on 32 vCPUs (AMD EPYC, Intel Xeon).", "r²SCAN+rVV10 single point on a slab in our DFT code, with a search for lower electronic states, 2 runs (125 to 153 atoms): 528 to 561 s each on 16 vCPUs (AMD EPYC, Intel Xeon).", "optB88-vdW single point on a slab in our DFT code, with a search for lower electronic states, 2 runs (125 to 153 atoms): 151 to 371 s each on 16 vCPUs (AMD EPYC, Intel Xeon).", "RPBE single point on a slab in our DFT code, with a search for lower electronic states, 2 runs (125 to 153 atoms): 170 to 285 s each on 16 vCPUs (AMD EPYC, Intel Xeon).", "rev-vdW-DF2 single point on a slab in our DFT code, with a search for lower electronic states (125 atoms): 210 s on 16 vCPUs (Intel Xeon).", "searches for saddles and their ends with a learned potential, and not DFT (153 atoms): 19 s on one shared H100.", "rev-vdW-DF2 force constants of an adsorbate by finite differences in our DFT code, 5 runs (153 atoms): 1,290 to 2,490 s each on 16 vCPUs (AMD EPYC, Intel Xeon)."]}